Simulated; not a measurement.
{"series": "A free film of a compound in the phase monoclinic (P2₁/c) with (-111) faces, 6 layers of cations thick, at its crystal's own lattice, with 2 × (H2O taken up) on each face of the cell, doped with 1 × (2 Y for the host's cation and 1 O vacancy) in the cell", "what_changes": "the compound", "about": "These values are gathered from the members' own records, and the series may have further members that aren't given here. A pair of members is compared in the methods that have both. The methods disagree on it if two put it in opposite orders, each by more than any stated margin, and it's otherwise too close to tell if one is within that margin. Signs are counted likewise. A percentage is null where the mean size is within the margin. Agreement between methods doesn't show that they're right.", "quantities": [{"quantity": "the segregation energy from the middle to the top layer, in eV for each atom of the first-named dopant", "methods_and_checks": ["Single points, in VASP unless another code is named, on r²SCAN+rVV10 structures that the learned potential PET-MAD searched, at 0 K with static nuclei. One-shot HSE06 is HSE06's energy and levels on r²SCAN+rVV10's orbitals, without self-consistency. Each member is in the lowest form that was found to keep its phase and its dopants' depth, and their sites in those needn't be alike. r²SCAN+rVV10's segregation energies, against 4 estimated from annealed surfaces (Y in ZrO2 and Al2O3, Ca in MgO and Mg in Al2O3): 143% off on average (our mark is 50%), and 3 are too large in size; 4 of 4 have the right sign. This missed our marks. Their trends across dopants, and the solution energies, are unchecked. A search with twice the effort, from another seed, found a lower form, by over 0.05 eV a cell, in 3 of 35 of the dopants' depths that keep their phase. The largest gain was 1.05 eV a cell, or 70% of their mean solution energy."], "members": [{"member": "HfO2", "note": "Its record lists doubts.", "r²SCAN+rVV10": -0.987, "r²SCAN": -0.962, "PBEsol": -0.864, "LDA": -0.868, "one-shot HSE06": -0.945}, {"member": "ZrO2", "r²SCAN+rVV10": -0.884, "r²SCAN": -0.863, "PBEsol": -0.808, "LDA": -0.829, "one-shot HSE06": -0.857}, {"member": "Hf0.5Zr0.5O2", "r²SCAN+rVV10": -0.928, "r²SCAN": -0.87, "PBEsol": -0.815, "LDA": -0.875, "one-shot HSE06": -0.842}], "agreement": {"margin": 0.03, "all methods": {"on_each_member's_sign": {"agree": 3, "disagree": 0}, "on_each_pair's_order": {"agree": 1, "disagree": 0, "too_close_to_tell": 2}}, "r²SCAN against r²SCAN+rVV10": {"on_each_member's_sign": {"agree": 3, "disagree": 0}, "on_each_pair's_order": {"agree": 2, "disagree": 0, "too_close_to_tell": 1}, "mean_difference": 0.0347, "mean_absolute_difference_as_percent_of_the_mean_size": 3.7, "mean_absolute_difference_in_changes_between_members_as_percent_of_their_mean_size": 35.9}, "PBEsol against r²SCAN+rVV10": {"on_each_member's_sign": {"agree": 3, "disagree": 0}, "on_each_pair's_order": {"agree": 2, "disagree": 0, "too_close_to_tell": 1}, "mean_difference": 0.104, "mean_absolute_difference_as_percent_of_the_mean_size": 11.1, "mean_absolute_difference_in_changes_between_members_as_percent_of_their_mean_size": 45.6}, "LDA against r²SCAN+rVV10": {"on_each_member's_sign": {"agree": 3, "disagree": 0}, "on_each_pair's_order": {"agree": 2, "disagree": 0, "too_close_to_tell": 1}, "mean_difference": 0.0757, "mean_absolute_difference_as_percent_of_the_mean_size": 8.1, "mean_absolute_difference_in_changes_between_members_as_percent_of_their_mean_size": 64.1}, "one-shot HSE06 against r²SCAN+rVV10": {"on_each_member's_sign": {"agree": 3, "disagree": 0}, "on_each_pair's_order": {"agree": 2, "disagree": 0, "too_close_to_tell": 1}, "mean_difference": 0.0517, "mean_absolute_difference_as_percent_of_the_mean_size": 5.5, "mean_absolute_difference_in_changes_between_members_as_percent_of_their_mean_size": 57.3}}}, {"quantity": "the segregation energy from the middle to the second layer, in eV for each atom of the first-named dopant", "methods_and_checks": ["Single points, in VASP unless another code is named, on r²SCAN+rVV10 structures that the learned potential PET-MAD searched, at 0 K with static nuclei. One-shot HSE06 is HSE06's energy and levels on r²SCAN+rVV10's orbitals, without self-consistency. Each member is in the lowest form that was found to keep its phase and its dopants' depth, and their sites in those needn't be alike. r²SCAN+rVV10's segregation energies, against 4 estimated from annealed surfaces (Y in ZrO2 and Al2O3, Ca in MgO and Mg in Al2O3): 143% off on average (our mark is 50%), and 3 are too large in size; 4 of 4 have the right sign. This missed our marks. Their trends across dopants, and the solution energies, are unchecked. A search with twice the effort, from another seed, found a lower form, by over 0.05 eV a cell, in 3 of 35 of the dopants' depths that keep their phase. The largest gain was 1.05 eV a cell, or 70% of their mean solution energy."], "members": [{"member": "HfO2", "note": "Its record lists doubts.", "r²SCAN+rVV10": -0.206, "r²SCAN": -0.201, "PBEsol": -0.189, "LDA": -0.206, "one-shot HSE06": -0.196}, {"member": "ZrO2", "r²SCAN+rVV10": -0.209, "r²SCAN": -0.208, "PBEsol": -0.213, "LDA": -0.229, "one-shot HSE06": -0.215}, {"member": "Hf0.5Zr0.5O2", "r²SCAN+rVV10": -0.193, "r²SCAN": -0.158, "PBEsol": -0.155, "LDA": -0.216, "one-shot HSE06": -0.147}], "agreement": {"margin": 0.03, "all methods": {"on_each_member's_sign": {"agree": 3, "disagree": 0}, "on_each_pair's_order": {"agree": 0, "disagree": 0, "too_close_to_tell": 3}}, "r²SCAN against r²SCAN+rVV10": {"on_each_member's_sign": {"agree": 3, "disagree": 0}, "on_each_pair's_order": {"agree": 0, "disagree": 0, "too_close_to_tell": 3}, "mean_difference": 0.0137, "mean_absolute_difference_as_percent_of_the_mean_size": 6.7, "mean_absolute_difference_in_changes_between_members_as_percent_of_their_mean_size": null}, "PBEsol against r²SCAN+rVV10": {"on_each_member's_sign": {"agree": 3, "disagree": 0}, "on_each_pair's_order": {"agree": 0, "disagree": 0, "too_close_to_tell": 3}, "mean_difference": 0.017, "mean_absolute_difference_as_percent_of_the_mean_size": 9.7, "mean_absolute_difference_in_changes_between_members_as_percent_of_their_mean_size": null}, "LDA against r²SCAN+rVV10": {"on_each_member's_sign": {"agree": 3, "disagree": 0}, "on_each_pair's_order": {"agree": 0, "disagree": 0, "too_close_to_tell": 3}, "mean_difference": -0.0143, "mean_absolute_difference_as_percent_of_the_mean_size": 7.1, "mean_absolute_difference_in_changes_between_members_as_percent_of_their_mean_size": null}, "one-shot HSE06 against r²SCAN+rVV10": {"on_each_member's_sign": {"agree": 3, "disagree": 0}, "on_each_pair's_order": {"agree": 0, "disagree": 0, "too_close_to_tell": 3}, "mean_difference": 0.0167, "mean_absolute_difference_as_percent_of_the_mean_size": 10.2, "mean_absolute_difference_in_changes_between_members_as_percent_of_their_mean_size": null}}}, {"quantity": "the segregation energy from the second to the top layer, in eV for each atom of the first-named dopant", "methods_and_checks": ["Single points, in VASP unless another code is named, on r²SCAN+rVV10 structures that the learned potential PET-MAD searched, at 0 K with static nuclei. One-shot HSE06 is HSE06's energy and levels on r²SCAN+rVV10's orbitals, without self-consistency. Each member is in the lowest form that was found to keep its phase and its dopants' depth, and their sites in those needn't be alike. r²SCAN+rVV10's segregation energies, against 4 estimated from annealed surfaces (Y in ZrO2 and Al2O3, Ca in MgO and Mg in Al2O3): 143% off on average (our mark is 50%), and 3 are too large in size; 4 of 4 have the right sign. This missed our marks. Their trends across dopants, and the solution energies, are unchecked. A search with twice the effort, from another seed, found a lower form, by over 0.05 eV a cell, in 3 of 35 of the dopants' depths that keep their phase. The largest gain was 1.05 eV a cell, or 70% of their mean solution energy."], "members": [{"member": "HfO2", "note": "Its record lists doubts.", "r²SCAN+rVV10": -0.78, "r²SCAN": -0.761, "PBEsol": -0.675, "LDA": -0.662, "one-shot HSE06": -0.748}, {"member": "ZrO2", "r²SCAN+rVV10": -0.675, "r²SCAN": -0.654, "PBEsol": -0.595, "LDA": -0.6, "one-shot HSE06": -0.643}, {"member": "Hf0.5Zr0.5O2", "r²SCAN+rVV10": -0.734, "r²SCAN": -0.712, "PBEsol": -0.66, "LDA": -0.659, "one-shot HSE06": -0.695}], "agreement": {"margin": 0.03, "all methods": {"on_each_member's_sign": {"agree": 3, "disagree": 0}, "on_each_pair's_order": {"agree": 2, "disagree": 0, "too_close_to_tell": 1}}, "r²SCAN against r²SCAN+rVV10": {"on_each_member's_sign": {"agree": 3, "disagree": 0}, "on_each_pair's_order": {"agree": 3, "disagree": 0}, "mean_difference": 0.0207, "mean_absolute_difference_as_percent_of_the_mean_size": 2.8, "mean_absolute_difference_in_changes_between_members_as_percent_of_their_mean_size": 2.9}, "PBEsol against r²SCAN+rVV10": {"on_each_member's_sign": {"agree": 3, "disagree": 0}, "on_each_pair's_order": {"agree": 2, "disagree": 0, "too_close_to_tell": 1}, "mean_difference": 0.0863, "mean_absolute_difference_as_percent_of_the_mean_size": 11.8, "mean_absolute_difference_in_changes_between_members_as_percent_of_their_mean_size": 29.5}, "LDA against r²SCAN+rVV10": {"on_each_member's_sign": {"agree": 3, "disagree": 0}, "on_each_pair's_order": {"agree": 2, "disagree": 0, "too_close_to_tell": 1}, "mean_difference": 0.0893, "mean_absolute_difference_as_percent_of_the_mean_size": 12.2, "mean_absolute_difference_in_changes_between_members_as_percent_of_their_mean_size": 41.0}, "one-shot HSE06 against r²SCAN+rVV10": {"on_each_member's_sign": {"agree": 3, "disagree": 0}, "on_each_pair's_order": {"agree": 3, "disagree": 0}, "mean_difference": 0.0343, "mean_absolute_difference_as_percent_of_the_mean_size": 4.7, "mean_absolute_difference_in_changes_between_members_as_percent_of_their_mean_size": 6.7}}}, {"quantity": "the solution energy in the middle, against the dopants' and the host's own compounds, in eV for each atom of the first-named dopant", "methods_and_checks": ["Single points, in VASP unless another code is named, on r²SCAN+rVV10 structures that the learned potential PET-MAD searched, at 0 K with static nuclei. One-shot HSE06 is HSE06's energy and levels on r²SCAN+rVV10's orbitals, without self-consistency. Each member is in the lowest form that was found to keep its phase and its dopants' depth, and their sites in those needn't be alike. r²SCAN+rVV10's segregation energies, against 4 estimated from annealed surfaces (Y in ZrO2 and Al2O3, Ca in MgO and Mg in Al2O3): 143% off on average (our mark is 50%), and 3 are too large in size; 4 of 4 have the right sign. This missed our marks. Their trends across dopants, and the solution energies, are unchecked. A search with twice the effort, from another seed, found a lower form, by over 0.05 eV a cell, in 3 of 35 of the dopants' depths that keep their phase. The largest gain was 1.05 eV a cell, or 70% of their mean solution energy."], "members": [{"member": "HfO2", "note": "Its record lists doubts.", "r²SCAN+rVV10": 0.812, "r²SCAN": 0.817, "PBEsol": 0.746, "LDA": 0.704, "one-shot HSE06": 0.786}, {"member": "ZrO2", "r²SCAN+rVV10": 0.693, "r²SCAN": 0.704, "PBEsol": 0.639, "LDA": 0.601, "one-shot HSE06": 0.686}, {"member": "Hf0.5Zr0.5O2", "r²SCAN+rVV10": 0.739, "r²SCAN": 0.724, "PBEsol": 0.659, "LDA": 0.649, "one-shot HSE06": 0.689}], "agreement": {"margin": 0.03, "all methods": {"on_each_member's_sign": {"agree": 3, "disagree": 0}, "on_each_pair's_order": {"agree": 2, "disagree": 0, "too_close_to_tell": 1}}, "r²SCAN against r²SCAN+rVV10": {"on_each_member's_sign": {"agree": 3, "disagree": 0}, "on_each_pair's_order": {"agree": 2, "disagree": 0, "too_close_to_tell": 1}, "mean_difference": 0.000333, "mean_absolute_difference_as_percent_of_the_mean_size": 1.4, "mean_absolute_difference_in_changes_between_members_as_percent_of_their_mean_size": 21.8}, "PBEsol against r²SCAN+rVV10": {"on_each_member's_sign": {"agree": 3, "disagree": 0}, "on_each_pair's_order": {"agree": 2, "disagree": 0, "too_close_to_tell": 1}, "mean_difference": -0.0667, "mean_absolute_difference_as_percent_of_the_mean_size": 8.9, "mean_absolute_difference_in_changes_between_members_as_percent_of_their_mean_size": 21.8}, "LDA against r²SCAN+rVV10": {"on_each_member's_sign": {"agree": 3, "disagree": 0}, "on_each_pair's_order": {"agree": 3, "disagree": 0}, "mean_difference": -0.0967, "mean_absolute_difference_as_percent_of_the_mean_size": 12.9, "mean_absolute_difference_in_changes_between_members_as_percent_of_their_mean_size": 15.1}, "one-shot HSE06 against r²SCAN+rVV10": {"on_each_member's_sign": {"agree": 3, "disagree": 0}, "on_each_pair's_order": {"agree": 2, "disagree": 0, "too_close_to_tell": 1}, "mean_difference": -0.0277, "mean_absolute_difference_as_percent_of_the_mean_size": 3.7, "mean_absolute_difference_in_changes_between_members_as_percent_of_their_mean_size": 36.1}}}, {"quantity": "the solution energy in the top layer, against the dopants' and the host's own compounds, in eV for each atom of the first-named dopant", "methods_and_checks": ["Single points, in VASP unless another code is named, on r²SCAN+rVV10 structures that the learned potential PET-MAD searched, at 0 K with static nuclei. One-shot HSE06 is HSE06's energy and levels on r²SCAN+rVV10's orbitals, without self-consistency. Each member is in the lowest form that was found to keep its phase and its dopants' depth, and their sites in those needn't be alike. r²SCAN+rVV10's segregation energies, against 4 estimated from annealed surfaces (Y in ZrO2 and Al2O3, Ca in MgO and Mg in Al2O3): 143% off on average (our mark is 50%), and 3 are too large in size; 4 of 4 have the right sign. This missed our marks. Their trends across dopants, and the solution energies, are unchecked. A search with twice the effort, from another seed, found a lower form, by over 0.05 eV a cell, in 3 of 35 of the dopants' depths that keep their phase. The largest gain was 1.05 eV a cell, or 70% of their mean solution energy."], "members": [{"member": "HfO2", "note": "Its record lists doubts.", "r²SCAN+rVV10": -0.174, "r²SCAN": -0.146, "PBEsol": -0.117, "LDA": -0.164, "one-shot HSE06": -0.158}, {"member": "ZrO2", "r²SCAN+rVV10": -0.191, "r²SCAN": -0.158, "PBEsol": -0.169, "LDA": -0.228, "one-shot HSE06": -0.171}, {"member": "Hf0.5Zr0.5O2", "r²SCAN+rVV10": -0.188, "r²SCAN": -0.146, "PBEsol": -0.157, "LDA": -0.226, "one-shot HSE06": -0.153}], "agreement": {"margin": 0.03, "all methods": {"on_each_member's_sign": {"agree": 3, "disagree": 0}, "on_each_pair's_order": {"agree": 0, "disagree": 0, "too_close_to_tell": 3}}, "r²SCAN against r²SCAN+rVV10": {"on_each_member's_sign": {"agree": 3, "disagree": 0}, "on_each_pair's_order": {"agree": 0, "disagree": 0, "too_close_to_tell": 3}, "mean_difference": 0.0343, "mean_absolute_difference_as_percent_of_the_mean_size": 18.6, "mean_absolute_difference_in_changes_between_members_as_percent_of_their_mean_size": null}, "PBEsol against r²SCAN+rVV10": {"on_each_member's_sign": {"agree": 3, "disagree": 0}, "on_each_pair's_order": {"agree": 0, "disagree": 0, "too_close_to_tell": 3}, "mean_difference": 0.0367, "mean_absolute_difference_as_percent_of_the_mean_size": 19.9, "mean_absolute_difference_in_changes_between_members_as_percent_of_their_mean_size": null}, "LDA against r²SCAN+rVV10": {"on_each_member's_sign": {"agree": 3, "disagree": 0}, "on_each_pair's_order": {"agree": 0, "disagree": 0, "too_close_to_tell": 3}, "mean_difference": -0.0217, "mean_absolute_difference_as_percent_of_the_mean_size": 15.4, "mean_absolute_difference_in_changes_between_members_as_percent_of_their_mean_size": null}, "one-shot HSE06 against r²SCAN+rVV10": {"on_each_member's_sign": {"agree": 3, "disagree": 0}, "on_each_pair's_order": {"agree": 0, "disagree": 0, "too_close_to_tell": 3}, "mean_difference": 0.0237, "mean_absolute_difference_as_percent_of_the_mean_size": 12.8, "mean_absolute_difference_in_changes_between_members_as_percent_of_their_mean_size": null}}}, {"quantity": "the change in the top's vacuum level over the bottom's, with the dopants in the top layer, in eV", "methods_and_checks": ["Single points, in VASP unless another code is named, on r²SCAN+rVV10 structures that the learned potential PET-MAD searched, at 0 K with static nuclei. One-shot HSE06 is HSE06's energy and levels on r²SCAN+rVV10's orbitals, without self-consistency. Each member is in the lowest form that was found to keep its phase and its dopants' depth, and their sites in those needn't be alike. It hasn't been checked against measurements. A search with twice the effort, from another seed, found a lower form, by over 0.05 eV a cell, in 3 of 35 of the dopants' depths that keep their phase. The largest gain was 1.05 eV a cell, or 70% of their mean solution energy. With hydrogen on the faces, the levels depend on which of several nearly tied arrangements is lowest. In 33 of our first 94 watered films with several forms, those within 0.1 eV of each other differed by over 0.5 eV in the vacuum's step, and by up to 1.9 eV, or 30% of an ionisation energy. A doped film often has several nearly tied forms, and which is lowest can change the vacuum's step by 1 eV, or as much as its whole size."], "members": [{"member": "HfO2", "note": "Its record lists doubts.", "r²SCAN+rVV10": -0.42, "r²SCAN": -0.43, "PBEsol": -0.38, "LDA": -0.36}, {"member": "ZrO2", "r²SCAN+rVV10": -1.45, "r²SCAN": -1.46, "PBEsol": -1.4, "LDA": -1.41}, {"member": "Hf0.5Zr0.5O2", "r²SCAN+rVV10": -1.48, "r²SCAN": -1.48, "PBEsol": -1.43, "LDA": -1.44}], "agreement": {"margin": 0.05, "all methods": {"on_each_member's_sign": {"agree": 3, "disagree": 0}, "on_each_pair's_order": {"agree": 2, "disagree": 0, "too_close_to_tell": 1}}, "r²SCAN against r²SCAN+rVV10": {"on_each_member's_sign": {"agree": 3, "disagree": 0}, "on_each_pair's_order": {"agree": 2, "disagree": 0, "too_close_to_tell": 1}, "mean_difference": -0.00667, "mean_absolute_difference_as_percent_of_the_mean_size": 0.6, "mean_absolute_difference_in_changes_between_members_as_percent_of_their_mean_size": 0.9}, "PBEsol against r²SCAN+rVV10": {"on_each_member's_sign": {"agree": 3, "disagree": 0}, "on_each_pair's_order": {"agree": 2, "disagree": 0, "too_close_to_tell": 1}, "mean_difference": 0.0467, "mean_absolute_difference_as_percent_of_the_mean_size": 4.2, "mean_absolute_difference_in_changes_between_members_as_percent_of_their_mean_size": 0.9}, "LDA against r²SCAN+rVV10": {"on_each_member's_sign": {"agree": 3, "disagree": 0}, "on_each_pair's_order": {"agree": 2, "disagree": 0, "too_close_to_tell": 1}, "mean_difference": 0.0467, "mean_absolute_difference_as_percent_of_the_mean_size": 4.2, "mean_absolute_difference_in_changes_between_members_as_percent_of_their_mean_size": 1.9}}}]}